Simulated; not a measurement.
{"formula": "Ca2AlCrO5", "space_group": "Ima2", "property": "piezoelectric response", "method": {"name": "r²SCAN+U (U = 1 eV on Cr), from the Berry phases and stresses of strained cells, the Born charges and the vibrations at Γ, at 0 K, with those charges from Berry phases, and with the electronic permittivity in HSE06, in its magnetic order", "program": "dft", "known_error": "In our tests of r²SCAN on three crystals like wurtzite, d₃₃ was 2 to 20% from the measured one, and a soft crystal's coefficients, or those whose electrons' and atoms' parts largely cancel, can be much further off; none of those tests was on a magnet."}, "notes": ["Perturbation theory here doesn't take r²SCAN with spin, so the electronic permittivity, on which k² and g rest in part, is HSE06's. In our tests HSE06's electronic permittivity was 5% below the measured one in MnO, and 7 to 25% below PBEsol+U's in four oxides.", "The coefficients are the independent ones of one domain, in Voigt's notation, with x along a and y in the plane of a and b. e is for a held strain, and d for a free crystal. Both change sign in the inverted crystal.", "The remaining notes are on the crystal's structure and ground state.", "In our tests on oxides, the gap in r²SCAN with a U missed measured ones by 0.5 eV on average, and was about as often too wide as too narrow.", "r²SCAN+U can choose the wrong magnetic order, or give one to a crystal that really has none."], "values": {"largest_longitudinal_e_C_per_m2": 0.52, "largest_longitudinal_d_pC_per_N": 2.7, "largest_shear_d_pC_per_N": 5.3, "size_of_hydrostatic_d_pC_per_N": 2.1, "largest_longitudinal_g_mV_m_per_N": 28.0, "largest_thickness_coupling_k2_percent": 1.2, "largest_shear_thickness_coupling_k2_percent": 2.0, "largest_clamped_film_e31f_C_per_m2": 0.85, "largest_harvesting_figure_GPa": 4.9, "e_C_per_m2": {"e15": -0.33, "e24": -0.09, "e31": -0.79, "e32": -0.41, "e33": 0.23}, "d_pC_per_N": {"d15": -4.6, "d24": -1.0, "d31": -3.4, "d32": -0.9, "d33": 2.1}, "elastic_constants_GPa": {"C11": 251, "C12": 109, "C13": 73.3, "C22": 276, "C23": 96.9, "C33": 261, "C44": 90.2, "C55": 72.0, "C66": 86.5}}, "structure": {"cell": {"a": 14.132, "b": 5.616, "c": 5.336}, "sites": [["Ca", "8c", 0.1078, 0.031, 0], ["Al", "4b", 0.25, 0.578, 0.0391], ["Cr", "4a", 0, 0, 0.4906], ["O", "4b", 0.25, 0.6477, 0.3687], ["O", "8c", 0.0151, 0.7471, 0.243], ["O", "8c", 0.144, 0.0686, 0.474]], "relaxed_in": "r²SCAN+U (U = 1 eV on Cr)", "starting_structure": "a calculated one from the Materials Project"}, "ground_state": {"method": "r²SCAN+U", "program": "dft", "energy_above_hull_meV_per_atom": 2, "magnetic_order": "antiferromagnetic"}, "notes_on_the_results": {"notes": ["The longitudinal e is largest in size along (x, y, z) = (0.84, 0.00, 0.54), at −0.52 C/m². Of that, +0.08 comes from the electrons with the atoms held, and −0.60 from the atoms' shifts.", "A plate's most nearly longitudinal thickness vibration has a coupling k² of up to 1.2%, with the plate's normal along (x, y, z) = (0.85, 0.00, 0.52). Along it, the static permittivity with the cell held is 11.1, and the stiffness against stretching is 239 GPa. A shear thickness vibration's k² is up to 2.0%, with the normal along (x, y, z) = (0.53, 0.00, 0.85). Its motion is along (x, y, z) = (0.88, 0.00, −0.48), with an e of 0.47 C/m² in size and a stiffness at zero field of 87.0 GPa. The static permittivity along that normal is 14.5.", "In a film that its substrate holds in the plane, the transverse coefficient e₃₁,f, which is the charge on its faces for a stretch in the plane, is up to 0.85 C/m² in size, with the film's normal along c. With that normal, e₃₁,f is −0.85 C/m² for a stretch along (x, y, z) = (1.00, 0.00, 0.00), against −0.49 for one across that. Of the −0.85, +0.14 comes from the electrons with the atoms held, and −0.99 from the atoms' shifts, to which the vibration at 145 cm⁻¹ (44% O, 40% Ca and 16% Al, by kinetic energy) gives −0.73. The harvesting figure e₃₁,f²/ε is up to 4.9 GPa, with the normal along c, where the film's relative permittivity is 16.7.", "In size, the largest longitudinal d is 2.7 pC/N, along (x, y, z) = (0.86, 0.00, 0.51). The largest voltage coefficient g of a plate with electrodes on its faces, which is d over the free crystal's permittivity, both along its normal, is 28.0 mV m/N, along (x, y, z) = (0.89, 0.00, 0.45). The largest shear coefficient of any cut is 5.3 pC/N in size, with the field along (x, y, z) = (0.51, 0.00, 0.86), and the shear in a plane that contains the field. The hydrostatic coefficient, which is the polarisation that an equal pressure on all sides gives, is 2.1 pC/N in size. For a field along the polar axis, in whichever sense gives the larger result, the least of the three principal strain coefficients is −2.1 pC/N.", "For comparison, the crystal was relaxed again and calculated wholly in PBEsol, with a U of 2.8 eV on Cr. Its volume there is 0.9% smaller. Its gap on the k-mesh is then 2.24 eV. That gives a largest longitudinal e of 0.52 C/m² and d of 2.9 pC/N. That relaxation, and any run in PBEsol with phonons or Berry phases, count in this record's times, but not in its values."]}, "run_times": {"this_property": ["r²SCAN+U finite-difference Γ-point phonons with their ground state (18 atoms, 75 k-points, spin-polarised): 11 min on 16 vCPUs (AMD EPYC).", "r²SCAN+U single point with Berry-phase polarisation, 37 runs (18 atoms, spin-polarised): from 17 s (5×5×5 k-mesh) to 80 s (6×6×6 k-mesh) on 16 vCPUs, summing to 24 min.", "HSE06 single point (18 atoms, 24 k-points, spin-polarised): 40 s on 16 vCPUs (AMD EPYC).", "HSE06 DFPT permittivity and Born charges with their ground state (18 atoms, 24 k-points, further k-points of its own for the field's response, spin-polarised): 4.1 min on 32 vCPUs (AMD EPYC).", "PBEsol+U single point (18 atoms, 48 k-points, spin-polarised): 18 s on 4 vCPUs (AMD EPYC).", "PBEsol+U single point (18 atoms, 200 k-points, spin-polarised): 17 s on 16 vCPUs (AMD EPYC).", "PBEsol+U relaxation (18 atoms, 48 k-points, spin-polarised, 6 steps): 14 s on 16 vCPUs (AMD EPYC).", "PBEsol+U single point with band energies, 3 runs (18 atoms, 200 k-points, spin-polarised): from 20 s (bands at 15 k-points) to 37 s (bands at 105 k-points) on 16 vCPUs (AMD EPYC), summing to 81 s.", "PBEsol+U DFPT Γ-point phonons, permittivity and Born charges with their ground state (18 atoms, 75 k-points, further k-points of its own for the field's response, spin-polarised): 2.1 min on 16 vCPUs (AMD EPYC).", "PBEsol+U single point with Berry-phase polarisation, 3 runs (18 atoms, 5×5×5 k-mesh, spin-polarised): 43 s each on 4 vCPUs (AMD EPYC), summing to 2.1 min.", "PBEsol+U single point with Berry-phase polarisation, 4 runs (18 atoms, 5×5×5 k-mesh, spin-polarised): 18 to 23 s each on 16 vCPUs (AMD EPYC), summing to 80 s.", "Together these used 13 vCPU-hours."]}}